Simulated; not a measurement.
{"fragment": "CHOH", "formula": "CH2O", "face": "Cu(111)", "about": "Part of a network of reactions for the thermal atomic layer deposition of Cu on itself. The slab was cut from the crystal at rev-vdW-DF2's lattice (a = 3.608 Å), and is 6.2 Å thick, with its lowest 50% of atoms held. In rev-vdW-DF2's tests of this slab with Cl, CO and an adatom, a finer k-mesh than the energies' moved an energy of adsorption by up to 0.02 eV (1.4%), a wider cell (where the site was the same) by 0.03 eV (2.2%), and more held layers by 0.04 eV (3.0%), where the percentages are of those energies' mean size.", "method": "Plane-wave PAW DFT. rev-vdW-DF2 made the structures and vibrations, from starts that learned potentials proposed, and r²SCAN+rVV10, optB88-vdW and RPBE are single points on those structures. optB88-vdW is close kin to rev-vdW-DF2, so their agreement shows little, and RPBE has no dispersion, so it binds large fragments too weakly. A star marks what is adsorbed. Each fragment is alone in its cell on a clean face, where a film that grows is crowded and rough. Energies are electronic, with no zero-point energy unless they say so. The slab is Cu64, with its lowest 32 atoms held, in a cell of 0.90 nm² by 22.5 Å, with a dipole correction. Its k-mesh is 2×2 shifted for structures and 4×4 shifted for energies, which are extrapolated from a Gaussian smearing of 0.2 eV. Each energy had a search for lower electronic states. rev-vdW-DF2's also tested for a magnet, and the other methods have spin only where it found one. Free molecules and solids were relaxed in rev-vdW-DF2 too, in cells and meshes of their own, and each method has one cutoff for them and the slab. Atoms count as bonded within 1.22 times the sum of their covalent radii plus 0.1 Å, and hollows of different stacking aren't told apart. Wavenumbers are with the slab held still, so by the reduced mass the stretch of a bond to one of its atoms is too low, by up to about half where that atom is much the lighter.", "search": "The learned potential PET-MAD relaxed 40 starts, which were made by docking it at random sites. It then tried 16 changes to the lowest. Another learned potential relaxed 96 more starts. DFT relaxed 5 of the proposed structures.", "known_errors": ["Against 9 binding energies of H, O and small molecules on Ru, Rh and Ir, derived from measurements, the mean absolute error was 0.33 eV (29% of the mean size) in rev-vdW-DF2, 0.49 (43%) in r²SCAN+rVV10, 0.33 (29%) in optB88-vdW and 0.29 (25%) in RPBE. In rev-vdW-DF2, all of them were too strong. RPBE's error is mostly that of NH₃ and two alkanes, which it binds too weakly or not at all. In rev-vdW-DF2, 7 differences between them of over 0.2 eV (0.61 on average) were 25% off, and 100% had the right sign. So rev-vdW-DF2 missed our pass mark (0.2 eV and 25%, with differences under 50% off and 85% right in sign). Trends between faces are barely tested. No measured case had a halogen, a precursor or a large ligand, or was on Mo or a compound.", "A random 75 early fragments were searched again, about three times as hard and from another seed. In rev-vdW-DF2 that found a state over 0.1 eV lower (3% of a mean formation energy) in 6 of them, by at most 0.8 eV. The larger ones among them had had about 50 to 65 starts on PET-MAD, where later ones have 112."], "formation_energy_eV": {"reaction": "CH4(g) + H2O(g) → CHOH* + 2 H2(g)", "rev-vdW-DF2": 2.48, "r²SCAN+rVV10": 2.55, "optB88-vdW": 2.46, "RPBE": 3.11, "range": "0.65 eV, 25% of their mean size (0.09 eV without RPBE)", "signs": "agree"}, "in_rev-vdW-DF2": {"bonded": "C to 2 Cu", "bonds_to_the_slab_Å": {"C1–Cu(s)": [2.02, 2.03]}, "own_bonds_Å": {"C1–H2": 1.1, "C1–O3": 1.35, "O3–H4": 0.99}, "bader_charge_e": -0.17, "bader_charges_e": {"C1": 0.28, "H2": 0.04, "O3": -1.03, "H4": 0.54}, "work_function_eV": {"clean": 5.02, "with_it": 4.91}, "d_band_centre_of_the_bonded_atoms_when_clean_eV": -2.44, "largest_move_of_a_slab_atom_Å": 0.12, "wavenumbers_cm-1": "72 91 211 227 395 407 847 1105 1182 1388 2919 3393", "poses_and_their_eV_above_it_on_the_structures_mesh": [["C to 2 Cu", 0.0], ["C to 2 Cu", 0.02], ["C to 2 Cu", 0.19]], "structure_Å": "C1 0.00 0.00 1.69; H2 -0.85 0.49 2.20; O3 0.79 -0.46 2.69; H4 1.58 -0.91 2.30; Cu(s) -0.40 -1.21 0.12; Cu(s) 0.85 0.95 0.12"}, "run_times": ["a search for a fragment's poses with the learned potential PET-MAD (68 atoms): 122 s on 16 vCPUs (Intel Xeon).", "relaxations with a learned potential, and not DFT (68 atoms): 6 s on one shared H100.", "rev-vdW-DF2 relaxation of a slab, 6 runs (64 to 68 atoms): 33 to 123 s each on 16 vCPUs (AMD EPYC, Intel Xeon).", "rev-vdW-DF2 single point on a slab, with a search for lower electronic states, 3 runs (64 to 68 atoms): 61 to 364 s each on 16 vCPUs (AMD EPYC, Intel Xeon).", "r²SCAN+rVV10 single point on a slab, with a search for lower electronic states, 2 runs (64 to 68 atoms): 156 to 169 s each on 16 vCPUs (AMD EPYC).", "optB88-vdW single point on a slab, with a search for lower electronic states, 2 runs (64 to 68 atoms): 51 to 55 s each on 16 vCPUs (AMD EPYC).", "RPBE single point on a slab, with a search for lower electronic states, 2 runs (64 to 68 atoms): 42 to 54 s each on 16 vCPUs (AMD EPYC).", "rev-vdW-DF2 force constants of an adsorbate by finite differences in the DFT code (68 atoms): 328 s on 16 vCPUs (AMD EPYC)."]}